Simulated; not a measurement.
{"formula": "Cu7Al", "space_group": "Fm-3m", "property": "surface energy and work function", "of": {"face": "(1 1 0)", "termination": "half a plane of Cu, with Cu3Al at 1.28 Å beneath it as cut"}, "method": {"name": "r²SCAN on a slab", "program": "dft", "known_error": "In our r²SCAN tests, work functions were 0.2 eV too low on average and up to 0.7 (37 faces of 16 crystals), and five elements' mean surface energies within 21% of measurement; compounds' are untested."}, "notes": ["The surface stress is rough: in our test on one face of a metal, it went from 0.8 to 1.9 N/m with the mesh and the thickness.", "The cut leaves half of one plane on each side, and a face that ends in a whole plane can have very different values.", "The cut breaks 48.8 Cu–Cu (2.55 Å) and 16.3 Cu–Al (2.55 Å) bonds per nm², for the two new faces together.", "The slab is bare and stoichiometric. A learned potential (PET-OMat) chose its cut and starting positions, from which r²SCAN relaxed it. A reconstruction may have been missed, and no other thickness was tried."], "values": {"surface_energy_J_per_m2": 1.8, "work_function_eV": 4.46, "tensile_surface_stress_averaged_over_directions_N_per_m": 1.7, "outer_atoms_move_out_from_slab_middle_A": {"Cu": -0.21}}, "structure": {"cell": {"a": 7.222}, "sites": [["Cu", "4a", 0, 0, 0], ["Cu", "24d", 0, 0.25, 0.25], ["Al", "4b", 0.5, 0.5, 0.5]], "relaxed_in": "r²SCAN", "starting_structure": "a calculated one from the Alexandria database", "slab": {"atoms": 32, "thickness_A": 10.2, "surface_cell": {"a": 5.11, "b": 7.22, "gamma": 90.0}}}, "ground_state": {"method": "r²SCAN", "program": "dft", "energy_above_hull_meV_per_atom": 9, "magnetic_order": "none"}, "notes_on_the_results": {"notes": ["Another cut of this face gives 1.79 J/m², as the mean of its two sides."]}, "run_times": {"this_property": ["The learned potential PET-OMat, first guess at the structure, which DFT may not use (8 atoms): 8 s on 4 vCPUs (AMD EPYC).", "The learned potential PET-OMat, screening and relaxations of candidate slabs, 3 runs (at most 112 atoms): from 23 s (1 face) to 64 s (7 faces) on 16 vCPUs (AMD EPYC), summing to 2.0 min.", "r²SCAN relaxation in a fixed cell, 3 runs (cell with vacuum): from 18 s (24 atoms, 64 k-points, 5 steps) to 47 s (32 atoms, 40 k-points, 4 steps) on 16 vCPUs (AMD EPYC), summing to 96 s.", "r²SCAN relaxation in a fixed cell (24 atoms, 64 k-points, cell with vacuum, 4 steps): 3.2 min on 4 vCPUs (AMD EPYC 7R43).", "r²SCAN single point, 5 runs: from 39 s (24 atoms, 121 k-points, cell with vacuum) to 88 s (8 atoms, 2,288 k-points) on 4 vCPUs, summing to 5.6 min.", "r²SCAN single point, 2 runs (32 atoms, 88 k-points, cell with vacuum): 35 to 63 s each on 16 vCPUs (AMD EPYC).", "Together these used 2.0 vCPU-hours.", "These runs were for 4 cuts of its faces together."]}}